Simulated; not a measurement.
{"formula": "Ba(ClO3)2·H2O", "space_group": "C2/c", "property": "Seebeck coefficient against doping and temperature", "of": {"carriers": "holes"}, "method": {"name": "Boltzmann equation at a constant relaxation time, on r²SCAN's bands with spin–orbit coupling", "program": "The DFT code and BoltzTraP2 26.3.1", "known_error": "In our only tests with gaps over 1 eV in r²SCAN, on three oxides and TiCoSb, whose gaps reach 2.2 eV, it fell short of all 14 measured coefficients, typically by a third."}, "notes": ["BoltzTraP2 interpolated the bands from 208 k-points that symmetry leaves distinct, and misses further points near the edges by about 1 meV.", "Each mass is that of one parabolic band with as many holes and the same conductivity or Seebeck coefficient.", "While one sign of carrier conducts, the coefficient depends on how the relaxation time changes with energy, and not on its length. The second set of values has scattering in proportion to the density of states, which in doped crystals missed measurements by more, nearly always falling short, and sometimes had the wrong sign.", "Doping only moves the Fermi level in the static crystal's bands, which is crude at 10²¹ per cm³. Phonon drag and polarons are left out, and whether the crystal can be so doped or so heated isn't calculated.", "The remaining notes are on the crystal's structure and ground state.", "The gap in r²SCAN is typically 20 to 30% too narrow, by our tests."], "caution": "Some of these results are doubtful; see the notes after them.", "structure": {"cell": {"a": 12.572, "b": 7.858, "c": 8.922, "beta": 131.6}, "sites": [["Ba", "4e", 0, 0.1441, 0.25], ["H", "8f", 0.0419, 0.2715, 0.8651], ["Cl", "8f", 0.1953, 0.4755, 0.6928], ["O", "4e", 0, 0.8008, 0.25], ["O", "8f", 0.1153, 0.3605, 0.1191], ["O", "8f", 0.1523, 0.0174, 0.6364], ["O", "8f", 0.191, 0.4106, 0.5306]], "relaxed_in": "r²SCAN", "starting_structure": "a measured one from the Crystallography Open Database"}, "values": {"net_doping_per_cm3": [1e+18, 1e+19, 1e+20, 1e+21], "seebeck_coefficient_microvolt_per_K": {"300 K": [764, 566, 367, 168], "600 K": [809, 611, 412, 212], "900 K": [834, 636, 438, 238]}, "seebeck_coefficient_with_scattering_by_density_of_states_microvolt_per_K": {"300 K": [735, 537, 338, 141], "600 K": [796, 598, 399, 202], "900 K": [838, 640, 442, 245]}, "seebeck_coefficient_by_axis_microvolt_per_K": {"best conducting": {"300 K": [762, 563, 364, 164], "600 K": [804, 605, 406, 206], "900 K": [829, 630, 432, 232]}, "second": {"300 K": [770, 571, 373, 177], "600 K": [820, 622, 423, 224], "900 K": [843, 644, 446, 246]}, "third": {"300 K": [808, 610, 412, 222], "600 K": [867, 670, 471, 272], "900 K": [898, 699, 501, 302]}}, "conductivity_over_relaxation_time_1e18_per_ohm_m_s": {"300 K": [0.0047, 0.047, 0.46, 4.2], "600 K": [0.0029, 0.029, 0.29, 2.7], "900 K": [0.002, 0.02, 0.2, 1.9]}, "conductivity_over_relaxation_time_by_axis_1e18_per_ohm_m_s": {"best conducting": {"300 K": [0.011, 0.11, 1.1, 9.6], "600 K": [0.0063, 0.063, 0.63, 5.8], "900 K": [0.0043, 0.043, 0.43, 4.0]}, "second": {"300 K": [0.0032, 0.032, 0.32, 2.9], "600 K": [0.0021, 0.021, 0.21, 2.0], "900 K": [0.0016, 0.016, 0.15, 1.5]}, "third": {"300 K": [0.00022, 0.0022, 0.022, 0.22], "600 K": [0.00021, 0.0021, 0.021, 0.21], "900 K": [0.0002, 0.002, 0.02, 0.2]}}, "fermi_level_below_the_valence_band_top_eV": {"300 K": [-0.18, -0.12, -0.06, 0.01], "600 K": [-0.41, -0.29, -0.17, -0.05], "900 K": [-0.65, -0.48, -0.3, -0.11]}, "conductivity_mass_in_electron_masses": {"300 K": [6.0, 6.0, 6.1, 6.6], "600 K": [9.7, 9.7, 9.8, 11], "900 K": [14, 14, 14, 15]}, "seebeck_mass_in_electron_masses": {"300 K": [8.1, 8.1, 8.0, 7.3], "600 K": [5.8, 5.8, 5.7, 5.3], "900 K": [4.7, 4.7, 4.7, 4.4]}, "highest_power_factor_over_relaxation_time_1e10_W_per_m_K2_s": {"300 K": 12, "600 K": 12, "900 K": 11}, "doping_at_that_power_factor_per_cm3": {"300 K": 8e+20, "600 K": 1e+21, "900 K": 1e+21}, "seebeck_coefficient_at_that_power_factor_microvolt_per_K": {"300 K": 188, "600 K": 212, "900 K": 238}, "gap_of_these_bands_eV": 5.81}, "ground_state": {"method": "r²SCAN", "program": "dft", "energy_above_hull_meV_per_atom": 97, "magnetic_order": "none"}, "notes_on_the_results": {"notes": ["The holes are so heavy that they may hop rather than move in bands, which the calculation assumes.", "The bands have a gap of 5.81 eV, against a gap of 5.81 eV without spin–orbit coupling.", "Within 0.3 eV of their top, the valence bands have maxima at the zone-boundary point k = (1, 0, 0) (one valley), at the zone-boundary point k = (1, 0, −0.5) (one valley) and at a point near k = (0.67, 0, −0.13) (2 valleys, 0.14 eV lower). Here k is in the reciprocal axes of the conventional cell. Valleys with a barrier of under 15 meV between them count as one.", "The values without an axis are for grains of all orientations side by side. In so low a symmetry the axes are the conductivity's principal ones, which are found anew at each doping and temperature. It can conduct under 5% as well along the third as it does at best, so the coefficient there is of little use.", "The highest power factor is sought among the dopings of 10¹⁷ to 10²¹ per cm³ that give the coefficient the carriers' own sign, and leave the Fermi level within 0.5 eV of the gap. At 600 and 900 K it is still rising at one of those limits."]}, "run_times": {"this_property": ["r²SCAN+SOC single point with band energies, 3 runs (24 atoms, 3×3×3 k-mesh): from 16 s (bands at 5 k-points) to 83 s (bands at 200 k-points) on 16 vCPUs, summing to 2.3 min.", "BoltzTraP2, band interpolation and Boltzmann transport (24 atoms, 20 bands, 208 irreducible k-points): 5 s on 4 vCPUs (AMD EPYC).", "BoltzTraP2, band interpolation and search for valleys (24 atoms, 20 bands, 208 irreducible k-points): 2 s on 4 vCPUs (AMD EPYC).", "Together these used 37 vCPU-minutes."]}}